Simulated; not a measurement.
{"formula": "RbFe2AuCl8", "space_group": "P-1", "property": "refractive index and optical absorption", "method": {"name": "r²SCAN+U+rVV10 by independent particles, moved to HSE06's gap, without excitons, local fields, phonons or spin–orbit coupling", "program": "dft", "known_error": "We have no test on magnets, and in our tests on 54 other crystals with direct gaps over 1.2 eV, it missed the refractive index measured below the gap by 3% on average."}, "notes": ["In a magnet one shift for all transitions is crude, and those within an ion's own shell, which colour many such crystals, are missing. If p, d or f levels of Au form a band edge, spin–orbit coupling mixes them, which can brighten a weak or forbidden transition, though not one that parity forbids, and can shrink the spread between polarisations.", "Spin–orbit coupling, which is left out, narrows the band gap by an estimated 0.15 eV, and may move the onsets by as much.", "The onsets share the error of HSE06's gap. In our tests on 44 magnetic insulators of 3d metals, HSE06 missed the measured gap, mostly an edge of absorption, by 0.7 eV on average, and was usually too wide.", "The remaining notes are on the crystal's structure and ground state.", "In our tests on five chlorides and bromides, the gap in r²SCAN with a U was up to 1.5 eV too narrow.", "With spin–orbit coupling a gap in r²SCAN+U+rVV10 is usually too narrow, so it needn't be nearer the real one than the gap without.", "r²SCAN+U+rVV10 can choose the wrong magnetic order, or give one to a crystal that really has none."], "values": {"refractive_index_at_long_wavelengths": 1.85, "electronic_permittivity": 3.41, "refractive_index_at_589_nm": 1.94, "refractive_index_at_589_nm_by_polarisation": {"at 25° from c": 1.89, "at 53° from a": 1.95, "at 47° from a": 1.99}, "birefringence_at_long_wavelengths": 0.087, "birefringence_at_589_nm": 0.105, "abbe_number": null, "onset_of_direct_absorption_at_1_per_μm_eV": 2.75, "onset_above_band_gap_eV": 0.06, "onset_of_direct_absorption_at_10_per_μm_eV": 2.99, "direct_absorption_at_589_nm_per_μm": 0, "efficiency_of_an_ideal_solar_cell_0.5_μm_thick_by_direct_absorption_percent": 7.7}, "structure": {"cell": {"a": 6.853, "b": 6.913, "c": 8.385, "alpha": 68.11, "beta": 85.13, "gamma": 67}, "sites": [["Rb", "1a", 0, 0, 0], ["Fe", "2i", 0.2054, 0.5907, 0.6763], ["Au", "1f", 0.5, 0, 0.5], ["Cl", "2i", 0.0986, 0.2799, 0.2156], ["Cl", "2i", 0.1774, 0.6605, 0.4015], ["Cl", "2i", 0.3769, 0.2314, 0.8263], ["Cl", "2i", 0.3893, 0.7738, 0.7379]], "relaxed_in": "r²SCAN+U+rVV10 (U = 2.5 eV on Fe)", "starting_structure": "a calculated one from the Alexandria database"}, "ground_state": {"method": "r²SCAN+U+rVV10", "program": "dft", "energy_above_hull_meV_per_atom": 77, "magnetic_order": "antiferromagnetic"}, "notes_on_the_results": {"notes": ["Every transition is moved up by 0.86 eV, which makes the least direct gap 2.72 eV, as in HSE06. The band gap in HSE06 is 2.69 eV, and without phonons nothing is absorbed between the two.", "The transition across r²SCAN+U+rVV10's least direct gap is forbidden or nearly so: its Kane energy 2|p|²/m is under 0.01 eV. No transition at that point up to 3.0 eV higher has a mean Kane energy of 1 eV.", "Some polarisation reaches 1 per μm at 2.73 eV, and at 2.84 eV all of them do, a spread of 0.12 eV. The first polarisation lies at 19° from b and the last nearly perpendicular to the ab plane, 71° apart.", "Up to 10 eV, the mean ε₂, smoothed by 0.1 eV, has 5 peaks, of which the lowest in energy and the most prominent are 1.2 at 3.0 eV, 3.1 at 4.1 eV, 1.5 at 6.0 eV and 3.2 at 8.5 eV.", "The mean index rises by 0.1204 from 656 to 486 nm, for an Abbe number of 7.8, which doesn't count, since the crystal absorbs at or near those wavelengths.", "Sunlight (AM1.5G) offers 4.1 mA/cm² above the band gap of 2.69 eV, of which a film 500 nm thick on a mirror, with no reflection at its front, absorbs 3.5. With only the radiative loss of a perfect absorber with that gap, a film's efficiency would be 7.7%.", "The remaining notes are on the crystal's structure and ground state.", "The crystal's relaxation began in space group C2/m with 12 atoms in the primitive cell, and didn't keep that symmetry."]}, "run_times": {"this_property": ["HSE06 single point with band energies (24 atoms, 12 k-points, bands at 9 k-points, spin-polarised): 93 s on 32 vCPUs (Intel Xeon).", "r²SCAN+U+rVV10 single point with independent-particle optics (24 atoms, 72 k-points, 36-point k-mesh for the optics, 256 bands, k·p interpolation between the k-points, spin-polarised): 4.3 min on 16 vCPUs (Intel Xeon).", "r²SCAN+U+rVV10 single point with independent-particle optics (24 atoms, 72 k-points, 1 k-point for the optics, 64 empty bands, spin-polarised): 3.7 min on 16 vCPUs (Intel Xeon).", "Together these used 3.0 vCPU-hours."]}}